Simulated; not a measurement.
{"formula": "ZnWO4", "space_group": "P2/c", "property": "the optical frequencies, with the atoms that move in each", "method": {"name": "lattice dynamics at Γ, starting from the crystal as relaxed in revPBE+D3", "program": "our DFT code", "run_in": "revPBE+D3", "as_run": ["Our DFT code calculated the vibrations at Γ by perturbation theory in revPBE+D3, for the relaxed crystal."], "in_general": "The harmonic frequencies at the zone centre of the primitive cell are calculated in the ground state's own method and magnetic order, for a metal or an insulator. They leave out the longitudinal shift, anharmonicity and the rest of the zone, so they can't show that a crystal is stable. Against 15 or more crystals' measurements, r²SCAN's and HSE06's highest frequency was typically 2 or 3% off, more if soft. Our DFT code gives the force constants, or VASP the forces on displaced atoms, from which our own scripts take them. The scripts impose the crystal's symmetry and the acoustic sum rule, and find the modes."}, "notes": ["Our DFT code calculated the vibrations at Γ by perturbation theory in revPBE+D3, for the relaxed crystal."], "structure": {"cell": {"a": 4.7, "b": 5.773, "c": 4.943, "beta": 90.63}, "sites": [["Zn", "2e", 0, 0.1811, 0.25], ["W", "2f", 0.5, 0.6821, 0.25], ["O", "4g", 0.2449, 0.124, 0.597], ["O", "4g", 0.2823, 0.395, 0.0627]], "relaxed_in": "revPBE+D3", "starting_structure": "a measured one from the Crystallography Open Database"}, "values": {"lowest_optical_vibration_at_Γ_in_cm⁻¹": 83, "highest_vibration_at_Γ_without_the_longitudinal_shift_in_cm⁻¹": 876}, "notes_on_the_results": {"notes": ["Optical vibrations at Γ in cm⁻¹, each with the element that has the largest share of its kinetic energy: 83 (77% W), 116 (59% Zn), 133 (50% Zn), 138 (74% Zn), 151 (79% Zn), 162 (72% Zn), 171 (75% Zn), 184 (73% O), 189 (52% W), 231 (83% O), 252 (86% O), 267 (98% O), 268 (40% W), 269 (61% O), 307 (98% O), 309 (96% O), 327 (87% O), 332 (98% O), 350 (92% O), 396 (98% O), 417 (100% O), 444 (98% O), 492 (98% O), 497 (96% O), 525 (100% O), 532 (89% O), 641 (96% O), 648 (97% O), 689 (97% O), 738 (89% O), 764 (91% O), 835 (99% O), 876 (97% O). In a polar crystal these are the transverse frequencies.", "Each element's frequency in cm⁻¹, if one of its atoms moved in every primitive cell, all in step, with the other atoms held, as a root mean square over sites and directions: Zn 165, W 246 and O 500. The root mean square of all the frequencies at Γ, with the three acoustic ones as zero, is 426 cm⁻¹."]}, "run_times": {"this_calculation": ["Our DFT code, revPBE+D3 DFPT Γ-point phonons with their ground state (12 atoms, 108 k-points): 54 s on 16 vCPUs (Intel Xeon)."]}}